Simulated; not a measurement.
{"formula": "Ca2NiZn4Ga3", "space_group": "P-4m2", "property": "electric field gradients and quadrupole couplings", "method": {"name": "r²SCAN", "program": "dft", "known_error": "In our tests on 74 crystals, 83 quadrupole couplings of various elements lay typically 10% from the measured ones, and within 25% four times in five, though small ones can be far off."}, "caution": "Some of these results are doubtful; see the notes after them.", "values": {"sites": null}, "structure": {"cell": {"a": 4.162, "c": 10.474}, "sites": [["Ca", "2g", 0, 0.5, 0.2436], ["Ni", "1a", 0, 0, 0], ["Zn", "1c", 0.5, 0.5, 0.5], ["Zn", "1d", 0, 0, 0.5], ["Zn", "2g", 0, 0.5, 0.8759], ["Ga", "1b", 0.5, 0.5, 0], ["Ga", "2g", 0, 0.5, 0.6398]], "relaxed_in": "r²SCAN", "starting_structure": "a calculated one from the Alexandria database"}, "ground_state": {"method": "r²SCAN", "program": "dft", "energy_above_hull_meV_per_atom": 93, "magnetic_order": "none"}, "notes_on_the_results": {"notes": ["The gradients are for atoms at rest. Vzz is the tensor's principal value of largest size, in 10²¹ V/m², and η its asymmetry. C_Q is the size of eQVzz/h, for ⁶⁹Ga, which has spin 3/2 and Q = +171 mb (Stone, IAEA, INDC(NDS)-0833, 2021). A site's number counts its element's sites in the structure's order. None is given as a value, since a gradient at Ga didn't settle.", "At Ga1, Vzz = +0.100 along c and η = 0, so ⁶⁹Ga has C_Q = 0.413 MHz and its NQR line at 0.207 MHz. A coarser mesh of k-points changes it by 23%.", "The gradient at Ga2 didn't settle, since its Vzz of about −0.31 changes by 0.13 on a coarser mesh of k-points.", "By Löwdin's projections, Ga1's p orbital along the axis of Vzz holds 1.02 electrons, and the two across it 1.05 each on average. These counts move charge from anions to cations, so they compare only between sites with like neighbours, and to about 0.03 electron. In our tests an imbalance of under 0.2 electron followed the gradient poorly.", "Vzz at other sites: Ca +0.66, Ni +0.63, Zn1 −1.96, Zn2 −1.53, Zn3 −0.70.", "At another element's site that isn't called unsure, a coarser mesh of k-points may change the gradient by up to a quarter, or by 0.04 × 10²¹ V/m² where it is small."]}, "run_times": {"this_property": ["r²SCAN single point with electric field gradients (10 atoms, 2,250 k-points): 26 s on 16 vCPUs (AMD EPYC).", "r²SCAN single point with electric field gradients (10 atoms, 968 k-points): 51 s on 4 vCPUs (Intel Xeon).", "r²SCAN single point (10 atoms, 486 k-points): 77 s on 4 vCPUs (Intel Xeon).", "Together these used 15 vCPU-minutes."]}}